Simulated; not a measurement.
{"formula": "GdRhIn2", "space_group": "Cmcm", "property": "plasma frequency and Fermi velocity", "method": {"name": "r²SCAN", "program": "The DFT code and BoltzTraP2 26.3.1", "known_error": "In our tests on 28 metals, its plasma frequencies missed the measured ones by 13% in the median and were mostly too high, most of all in the magnets Fe and FeSn, at 1.7 and 2.6 times the measured."}, "notes": ["BoltzTraP2 interpolated the bands from 505 irreducible k-points. The sums over the Fermi surface are at 300 K, without spin–orbit coupling. The plasma frequency is Drude's, unscreened. All electrons are taken to have one mean free path λ, which isn't calculated. Correlations that make electrons heavier are left out.", "These are the figures of the magnetic order that is given, and can change much with that order.", "The remaining notes are on the crystal's structure and ground state.", "r²SCAN can choose the wrong magnetic order in a metal."], "values": {"plasma_frequency_eV": 4.11, "rms_fermi_velocity_1e5_m_per_s": 5.4, "resistivity_times_mean_free_path_1e-16_ohm_m2": 16.5, "lowest_plasma_frequency_eV": 4.06, "highest_plasma_frequency_eV": 4.15, "resistivity_times_mean_free_path_along_best_axis_1e-16_ohm_m2": 15.5, "resistivity_times_mean_free_path_along_worst_axis_1e-16_ohm_m2": 17.2, "spin_polarisation_of_current_percent": -1}, "structure": {"cell": {"a": 4.412, "b": 10.176, "c": 7.794}, "sites": [["Gd", "4c", 0, 0.0671, 0.25], ["Rh", "4c", 0, 0.7874, 0.25], ["In", "8f", 0, 0.355, 0.0507]], "relaxed_in": "r²SCAN", "starting_structure": "a calculated one from the Materials Project"}, "ground_state": {"method": "r²SCAN", "program": "dft", "energy_above_hull_meV_per_atom": 0, "magnetic_order": "ferromagnetic"}, "notes_on_the_results": {"notes": ["The plasma frequency is 4.15 eV along c, 4.11 along b and 4.06 along a, with a root mean square of 4.11.", "The resistivity times λ is 15.5 × 10⁻¹⁶ Ω m² along c, 16.9 along a and 17.2 along b, with a harmonic mean of 16.5.", "The mean plasma frequency is 2.89 eV for the majority spin and 2.92 eV for the minority spin, which add in squares. In these sums the two spins have 0.28 and 0.21 states per eV and atom, with root-mean-square velocities of 5.02 and 5.87 × 10⁵ m/s. With one relaxation time, the current's spin polarisation is 1%, in favour of the minority spin."]}, "run_times": {"this_property": ["r²SCAN single point with band energies, 5 runs (8 atoms, 768 k-points, spin-polarised): from 24 s (bands at 228 k-points) to 56 s (bands at 505 k-points) on 16 vCPUs (AMD EPYC), summing to 3.0 min.", "BoltzTraP2, band interpolation and Boltzmann transport, 3 runs (8 atoms): from 5 s (10 bands, 90 irreducible k-points) to 12 s (11 bands, 228 irreducible k-points) on 4 vCPUs (AMD EPYC), summing to 25 s.", "Together these used 50 vCPU-minutes."]}}